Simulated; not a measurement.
{"formula": "Cu15Ga4Si", "space_group": "P4/mmm", "property": "electric field gradients and quadrupole couplings", "method": {"name": "r²SCAN", "program": "dft", "known_error": "In our tests on 74 crystals, 83 quadrupole couplings of various elements lay typically 10% from the measured ones, and within 25% four times in five, though small ones can be far off."}, "notes": ["The gradients are for atoms at rest. Vzz is the tensor's principal value of largest size. A coupling is the size of eQVzz/h, for the isotope's tabulated quadrupole moment Q (Stone, IAEA, INDC(NDS)-0833, 2021). A site's number counts its element's sites in the structure's order."], "caution": "Some of these results are doubtful; see the notes after them.", "values": {"sites": {"Cu1": {"Vzz_1e21_V_per_m2": -2.62, "asymmetry": 0.0, "Vzz_axis": "along c", "isotope": "63Cu", "quadrupole_coupling_size_MHz": 13.9, "highest_NQR_line_MHz": 6.97}, "Cu2": {"Vzz_1e21_V_per_m2": -2.82, "asymmetry": 0.08, "Vzz_axis": "at right angles to c", "isotope": "63Cu", "quadrupole_coupling_size_MHz": 15.0, "highest_NQR_line_MHz": 7.5}, "Cu3": {"Vzz_1e21_V_per_m2": -3.12, "asymmetry": 0.0, "Vzz_axis": "along c", "isotope": "63Cu", "quadrupole_coupling_size_MHz": 16.6, "highest_NQR_line_MHz": 8.3}, "Cu4": {"Vzz_1e21_V_per_m2": -3.04, "asymmetry": 0.0, "Vzz_axis": "along c", "isotope": "63Cu", "quadrupole_coupling_size_MHz": 16.2, "highest_NQR_line_MHz": 8.09}, "Cu5": {"Vzz_1e21_V_per_m2": -3.19, "asymmetry": 0.0, "Vzz_axis": "at right angles to c", "isotope": "63Cu", "quadrupole_coupling_size_MHz": 17.0, "highest_NQR_line_MHz": 8.49}, "Cu6": {"Vzz_1e21_V_per_m2": -2.81, "asymmetry": 0.08, "Vzz_axis": "at right angles to c", "isotope": "63Cu", "quadrupole_coupling_size_MHz": 14.9, "highest_NQR_line_MHz": 7.47}, "Ga1": {"Vzz_1e21_V_per_m2": null}, "Ga2": {"Vzz_1e21_V_per_m2": null}, "Si": {"Vzz_1e21_V_per_m2": null}}}, "structure": {"cell": {"a": 3.633, "c": 18.224}, "sites": [["Cu", "1a", 0, 0, 0], ["Cu", "2e", 0, 0.5, 0.5], ["Cu", "2g", 0, 0, 0.1971], ["Cu", "2g", 0, 0, 0.3992], ["Cu", "4i", 0, 0.5, 0.096], ["Cu", "4i", 0, 0.5, 0.2985], ["Ga", "2h", 0.5, 0.5, 0.198], ["Ga", "2h", 0.5, 0.5, 0.3993], ["Si", "1c", 0.5, 0.5, 0]], "relaxed_in": "r²SCAN", "starting_structure": "a calculated one from the Alexandria database"}, "ground_state": {"method": "r²SCAN", "program": "dft", "energy_above_hull_meV_per_atom": 16, "magnetic_order": "none"}, "notes_on_the_results": {"notes": ["In 10²¹ V/m², Vzz comes out as +0.22 (asymmetry 0.00) at Ga1, −0.2 (asymmetry 0.00) at Ga2 and −0.03 (asymmetry 0.00) at Si. That isn't given as a value, since it changes much with the k-points.", "At Cu1, a coarser mesh of k-points changes the gradient by 12%.", "At Cu4, a coarser mesh of k-points changes the gradient by 7%.", "By Löwdin's projections, Cu3's d orbitals hold 9.75 electrons, and dxy + dx²−y² − (dxz + dyz)/2 − dz² is −0.05, with z along the axis of Vzz; Cu4's d orbitals hold 9.75 electrons, and dxy + dx²−y² − (dxz + dyz)/2 − dz² is −0.04, with z along the axis of Vzz; Cu5's d orbitals hold 9.74 electrons, and dxy + dx²−y² − (dxz + dyz)/2 − dz² is −0.05, with z along the axis of Vzz. These counts move charge from anions to cations, so they compare only between sites with like neighbours, and to about 0.03 electron. A positive imbalance makes Vzz more positive, but uneven p orbitals, which aren't counted, often outweigh it."]}, "run_times": {"this_property": ["r²SCAN single point with electric field gradients, 2 runs (20 atoms): 16 s (392 k-points) and 71 s (784 k-points) on 16 vCPUs (Intel Xeon).", "r²SCAN single point (20 atoms, 900 k-points): 95 s on 16 vCPUs (Intel Xeon).", "Together these used 49 vCPU-minutes."]}}